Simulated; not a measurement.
{"formula": "AgZr2(PO4)3", "space_group": "R-3c", "property": "effective masses", "method": {"name": "r²SCAN without spin–orbit coupling or phonons, as the bare bands' conductivity masses, averaged over each edge's carriers at 300 K", "program": "The DFT code and BoltzTraP2 26.3.1"}, "notes": ["A carrier's mass is the harmonic mean over directions.", "The distance to the next band is the least at one k-point, among the states within 0.1 eV of the edge.", "A density-of-states mass gives the effective density of states at 300 K, and can lie under the conductivity mass where a band isn't parabolic.", "The remaining notes are on the crystal's structure and ground state.", "r²SCAN puts Cu's and Ag's filled d levels too high, so such a compound's gap is typically 0.8 to 1.5 eV too narrow, and can close."], "caution": "Some of these results are doubtful; see the notes after them.", "structure": {"cell": {"a": 8.877, "c": 22.802}, "sites": [["Ag", "6b", 0, 0, 0], ["Zr", "12c", 0, 0, 0.1449], ["P", "18e", 0.2896, 0, 0.25], ["O", "36f", 0.0156, 0.1992, 0.1951], ["O", "36f", 0.0248, 0.1957, 0.9127]], "relaxed_in": "r²SCAN", "starting_structure": "a calculated one from the Materials Cloud three-dimensional crystals database, as copied in the data set Massive Atomic Diversity"}, "values": {"electron_mass_mₑ": 4.9, "electron_masses_by_direction_mₑ": {"in the ab plane": 6.4, "along c": 3.3}, "electron_density_of_states_mass_mₑ": 3.9, "effective_density_of_conduction_states_at_300_K_per_cm3": 1.9e+20, "conduction_bottom_at": "Γ", "distance_to_the_next_conduction_band_eV": 0.0, "hole_mass_mₑ": 4.6, "hole_masses_by_direction_mₑ": {"in the ab plane": 6.8, "along c": 2.8}, "hole_density_of_states_mass_mₑ": 7.6, "effective_density_of_valence_states_at_300_K_per_cm3": 5.3e+20, "valence_top_at": "Γ", "distance_to_the_next_valence_band_eV": 0.0}, "ground_state": {"method": "r²SCAN", "program": "dft", "energy_above_hull_meV_per_atom": 0, "magnetic_order": "none"}, "notes_on_the_results": {"notes": ["Two bands meet at the valence top.", "A check of the slopes at some points suggests that the interpolation makes the electrons about 9% too heavy."], "on_the_method": {"known_error": "We have no test on bands as narrow as its electrons' and holes', whose masses depend strongly on the functional, and whose real carriers often hop as small polarons."}}, "run_times": {"this_property": ["r²SCAN single point with band energies, 5 runs (36 atoms, 25 k-points): from 11 s (bands at 19 k-points) to 66 s (bands at 320 k-points) on 16 vCPUs (AMD EPYC), summing to 3.4 min.", "BoltzTraP2, band interpolation and Boltzmann transport (36 atoms, 11 bands, 263 irreducible k-points): 5 s on 4 vCPUs (AMD EPYC).", "Together these used 54 vCPU-minutes."]}}